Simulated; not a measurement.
{"formula": "Yb2Ge2O7", "space_group": "Fd-3m", "property": "phonon spectrum", "method": {"name": "harmonic phonons by finite displacements in r²SCAN", "program": "The DFT code for the forces and phonopy 4.13 for the interpolation, with our own scripts for the force constants and sums", "known_error": "Our tests against measurement had no spectrum whose electrons changed their state."}, "notes": ["The values leave out spin–orbit coupling.", "The remaining notes are on the crystal's structure and ground state.", "r²SCAN binds trivalent Yb too weakly, by about 0.6 eV for each Yb atom beyond its usual error, and divalent YbCl₂ by 0.4, in our tests against measurement. It also puts Yb's filled 4f levels too high, which narrows the gap of a compound of divalent Yb or closes it.", "Beside the open 4f shell of trivalent Ce, Eu or Yb, the gap in r²SCAN usually opens at the 4f levels, and was 4 to 8 times too narrow in our tests on five oxides.", "With spin–orbit coupling a gap in r²SCAN is usually too narrow, so it needn't be nearer the real one than the gap without.", "r²SCAN can choose the wrong magnetic order, or give one to a crystal that really has none."], "caution": "Some of these results are doubtful; see the notes after them.", "values": {"has_imaginary_modes": null, "highest_frequency_cm-1": null, "mean_frequency_cm-1": null, "zero_point_energy_meV_per_atom": null, "vibrational_entropy_J_per_K_mol_atoms": null, "isochoric_heat_capacity_J_per_K_mol_atoms": null}, "structure": {"origin_choice": 2, "cell": {"a": 9.83}, "sites": [["Yb", "16c", 0, 0, 0], ["Ge", "16d", 0.5, 0.5, 0.5], ["O", "8a", 0.125, 0.125, 0.125], ["O", "48f", 0.4222, 0.125, 0.125]], "relaxed_in": "r²SCAN", "starting_structure": "a measured one from the Crystallography Open Database"}, "ground_state": {"method": "r²SCAN", "program": "dft", "energy_above_hull_meV_per_atom": 0, "magnetic_order": "ferromagnetic", "kind_of_order_is_decided_in_this_method": false}, "notes_on_the_results": {"notes": ["The spectrum isn't settled, since shifts of the atoms by about 0.003 Å changed the energy or the moments by more than harmonic forces allow.", "So the following numbers, which the forces give all the same, don't count as values. They may be far off, and show neither that the crystal is stable nor that it would distort. They were found by frozen waves at 3 distinct wavevectors, interpolated by phonopy from a superlattice that is at least 13 Å across. The lowest mode is 70 cm⁻¹ at Γ.", "At Γ the optical modes are at 70 (×3), 102 (×2), 129 (×3), 144 (×3), 212 (×3), 237 (×3), 261 (×2), 262, 273 (×3), 287 (×3), 333, 342 (×3), 387 (×2), 402 (×3), 413 (×3), 460 (×2), 490 (×3), 501 (×3), 533 (×3), 557, 585 (×3), 587, 630 (×3), 726 (×3) and 775 (×3) cm⁻¹. That is without the field of a longitudinal wave, which raises no mode above the highest. The whole spectrum's top is 799 cm⁻¹.", "On the zone's boundary, where a wave doubles the cell, the lowest mode at each point is 71 cm⁻¹ at L and 78 cm⁻¹ at X. The softest has 100% of its kinetic energy on Yb, and moves the atoms mostly across the wavevector. Yb moves furthest.", "The sums over the zone give a mean frequency of 382 cm⁻¹, a zero-point energy of 71.0 meV per atom, and at 298 K an entropy of 18.0 and a heat capacity of 18.5 J/(K·mol of atoms). The lowest gap in the spectrum runs from 502 to 533 cm⁻¹.", "The remaining notes are on the crystal's structure and ground state.", "The magnetic order is undecided, since the lowest states are too close to rank with confidence.", "The gap depends on the order: in r²SCAN and on the same k-points, another state, with opposed spins and no net moment, has a gap that is 0.08 eV wider."]}, "run_times": {"this_property": ["r²SCAN single point (22 atoms, 6×6×6 k-mesh, spin-polarised): 80 s on 4 vCPUs (AMD EPYC).", "r²SCAN single point, 17 runs (spin-polarised): from 6.9 min (22 atoms, 6×6×6 k-mesh) to 27 min (44 atoms, 108 k-points) on 16 vCPUs (AMD EPYC), summing to 4.9 h.", "r²SCAN single point, 2 runs (44 atoms, 108 k-points, spin-polarised): 18 to 26 min each on 32 vCPUs.", "r²SCAN single point, with its SCF unconverged, 2 runs (44 atoms, 108 k-points, spin-polarised): 38 to 47 min each on 16 vCPUs (AMD EPYC).", "PBEsol+U single point, 5 runs (22 atoms, spin-polarised): from 8 s (3×3×3 k-mesh, light settings) to 40 s (6×6×6 k-mesh) on 4 vCPUs (AMD EPYC), summing to 1.8 min.", "PBEsol+U search for the lowest filling of the orbitals, 2 runs (22 atoms, 16 k-points, spin-polarised, light settings): 8 s to 2.1 min each on 4 vCPUs (AMD EPYC).", "PBEsol+U relaxation (22 atoms, 4×4×4 k-mesh, spin-polarised, 5 steps): 94 s on 4 vCPUs (AMD EPYC).", "PBEsol+U single point with band energies (22 atoms, 6×6×6 k-mesh, bands at 21 k-points, spin-polarised): 20 s on 16 vCPUs (AMD EPYC).", "PBEsol+U single point with band energies (22 atoms, 6×6×6 k-mesh, bands at 13 k-points, spin-polarised): 56 s on 4 vCPUs (AMD EPYC).", "PBEsol+U DFPT permittivity and Born charges with their ground state (22 atoms, 4×4×4 k-mesh, 4×4×4 k-mesh for the field's response in a reduced basis, spin-polarised): 2.4 min on 16 vCPUs (AMD EPYC).", "phonopy, phonon spectrum and thermal properties from given force constants (22 atoms): 4 s on 4 vCPUs (AMD EPYC).", "Together these used 126 vCPU-hours."]}}